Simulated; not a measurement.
{"formula": "SrCl2", "space_group": "Fm-3m", "property": "the electronic and static permittivities, Born charges and optical vibrations at Γ", "method": {"name": "the dielectric response, starting from the crystal as relaxed in r²SCAN+D3", "program": "our DFT code", "run_in": "r²SCAN+D3", "as_run": ["Our DFT code calculated the response to a field and the vibrations at Γ by perturbation theory in r²SCAN+D3, for the relaxed crystal."], "by_quantity": ["birefringence: r²SCAN+D3, of the electrons alone, at long wavelengths; in size", "refractive index: r²SCAN+D3, of the electrons alone, at long wavelengths"], "in_general": "Perturbation theory gives the electronic permittivity and, except in most magnets, the Born charges. Where it can't take the ground state's functional, another stands in. Harmonic vibrations give the ions' part. Against measurements, r²SCAN's electronic permittivity was typically 5% off (HSE06's 2%), at worst 31% high or 66% low, and the top frequency 3%. Across 120 crystals, r²SCAN's static permittivity was typically 4% off below 20, and 21% above. Our DFT code gives the electrons' response and force constants. A repeat uses VASP. Our own scripts take slopes where runs give only forces or Berry phases, impose symmetry and sum rules, find the modes, and apply Gonze and Lee's formulas."}, "notes": ["Our DFT code calculated the response to a field and the vibrations at Γ by perturbation theory in r²SCAN+D3, for the relaxed crystal."], "values": {"electronic_permittivity": 2.79, "static_permittivity": 7.0, "refractive_index": 1.67, "birefringence": 0, "lowest_optical_vibration_at_Γ_in_cm⁻¹": 146, "highest_vibration_at_Γ_without_the_longitudinal_shift_in_cm⁻¹": 189, "highest_vibration_at_Γ_with_the_longitudinal_shift_in_cm⁻¹": 232}, "structure": {"cell": {"a": 6.955}, "sites": [["Sr", "4a", 0, 0, 0], ["Cl", "8c", 0.25, 0.25, 0.25]], "relaxed_in": "r²SCAN+D3", "starting_structure": "a measured one from the Crystallography Open Database"}, "notes_on_the_results": {"notes": ["Electronic permittivity ε∞, with the ions held: 2.79. Well below the gap and above the vibrations, the mean gives a refractive index of 1.670.", "Born charges in e, as means over directions: Sr +2.46, Cl −1.23.", "Static permittivity, with the ions free and the cell held: 7.04. The ions' part comes from the vibration at 146 cm⁻¹, whose kinetic energy is 55% Cl and 45% Sr.", "Optical vibrations at Γ, without the longitudinal shift, in cm⁻¹: 146* (×3), 189 (×3). Those marked * are infrared-active. The lowest one's kinetic energy is 55% Cl and 45% Sr, and the highest one's 100% Cl. With the field that a long polar wave brings, the highest frequency in any direction is 232 cm⁻¹, and that vibration's kinetic energy is 55% Cl and 45% Sr."]}, "run_times": {"this_calculation": ["Our DFT code, r²SCAN+D3 DFPT Γ-point phonons, permittivity and Born charges with their ground state (3 atoms, 5×5×5 k-mesh): 9 s on 4 vCPUs (Intel Xeon)."]}}